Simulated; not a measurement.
{"material": "P-3m1 Ag₂F(01-11) on I-4 Ni₃P(110)", "family": "joints between two conductors", "design": {"substrate": "Ni3P", "film": "Ag2F", "fit": 1}, "method": "One abrupt interface between two stoichiometric slabs in vacuum, at 0 K, with the film strained to the substrate. Indices are on the axes of each space group's standard setting. Each crystal was relaxed beforehand in r²SCAN+rVV10 in VASP. The learned potential PET-MAD ranked its faces and endings, and with D3 chose the arrangement, and but for magnetic metals and some other magnets set the film's thinning and inner displacements and each slab's far face, which DFT holds as they are. r²SCAN+rVV10 in our DFT code (PAW, 480 eV, dipole correction) relaxed up to 6 Å on each side of the interface, and the same atoms of each slab alone, for up to three pairs of endings. The values are those of the pair with the highest work of separation less the cost of its two cuts, which is the potential's less what the bare slabs gain in DFT.", "check_against_measurements": {"summary": "The works were compared with published values for 30 pairs. The 6 pairs of solid elements, whose values rest on estimated surface energies, were 0.27 J/m² off (root mean square), but the 24 of a metal on a carbide, nitride or boride, mostly measured as liquid drops and then raised by 28% (the median by which the solid metals' calculated surface energies exceed their liquids' measured surface tensions), were 1.3 J/m² too high on average, and their differences hardly beat predicting none (1.15 against 1.26 J/m²). The work functions of 41 faces, nearly all of elements, were 0.31 eV off, and 0.11 eV too low on average. Works between other compounds, and the distance, are unchecked. About a fifth of the library was added after this comparison: most of its magnets, ordered alloys and semimetals, every crystal of over 24 atoms, and those with Pr, Nd or a noble gas.", "properties": {"work of separation": {"bar": "missed, with an error in a change of 1.18 J/m², against a bar of 0.45 and 1.44 for predicting no change", "least_change_taken_as_resolved": "1.45 J/m²"}, "contact potential": {"bar": "missed, with an error in a change of 0.41 eV, against a bar of 0.30 and 0.82 for predicting no change", "least_change_taken_as_resolved": "0.45 eV"}}}, "warnings": ["Nothing tests how far the two crystals would react in time, or whether this interface could be grown. Other faces, endings or oxygen contents can give very different values."], "substrate": {"formula": "Ni3P", "space_group": "I-4", "lattice_lengths_A": [8.844, 8.844, 4.317], "face": "(110)", "cells_in_the_ending": 1, "outer_planes_before_relaxing": "Ni₂, NiP at 0.4 Å, P at 1.0 Å, Ni at 1.3 Å", "on_the_relaxed_bare_face": "each element's outermost atom lies at a depth of 0.0 Å for Ni and 0.2 Å for P", "bare_work_function_eV": 4.89}, "film": {"formula": "Ag2F", "space_group": "P-3m1", "lattice_lengths_A": [2.97, 2.97, 5.714], "face": "(01-11)", "cells_in_the_ending": 1, "outer_planes_before_relaxing": "Ag₂F, Ag₂F at 2.4 Å", "on_the_relaxed_bare_face": "each element's outermost atom lies at a depth of 0.0 Å for F and 0.2 Å for Ag", "note": "The lattice lengths are the unstrained crystal's, and the bare levels the strained film's.", "bare_work_function_eV": 4.67}, "fit": "6 cells of Ag₂F(01-11) on 4 of Ni₃P(110), with [2-1-10] along [001], in 108.0 Å² and 218 atoms; the film is strained by −0.2% and −3.1% in the plane and +1.9% along its normal", "values": {"work_of_separation_J_per_m2": 1.63, "shortest_distance_across_A": 2.06, "contact_potential_eV": -0.22}, "standard_errors": {}, "definitions": {"work_of_separation_J_per_m2": "The energy to part the interface into two relaxed slabs, with the film still strained.", "shortest_distance_across_A": "The shortest distance between an atom of the substrate and one of the film.", "contact_potential_eV": "The film's work function less the substrate's, on the bare faces that join."}, "search": ["the learned potential PET-MAD, with D3's dispersion, relaxed 32 placings, and has a work of separation of 1.78 J/m² for this one", "Ni₃P ends, before relaxing and in one cell of its face, in Ni₂, NiP at 0.4 Å, P at 1.0 Å, Ni at 1.3 Å", "Ag₂F ends, before relaxing and in one cell of its face, in Ag₂F, Ag₂F at 2.4 Å"], "other_endings": [], "bonding": "shortest distance across 2.06 Å (F–Ni, the film's atom first); contacts within 1.17 times their covalent radii and 0.7 Å of both atoms' shortest: F–Ni 2.8 per nm² at 2.06–2.11 Å, Ag–Ni 15.7 per nm² at 2.58–3.10 Å, Ag–P 4.6 per nm² at 2.59–2.92 Å", "structure": {"cell_A": [[-8.634, 0.0, 0.0], [0.0, -12.508, 0.0], [0.0, 0.0, 35.84]], "symbols": "Ni Ni P Ni P Ni Ni Ni Ni Ni Ni P Ni P Ni Ni Ni Ni P Ni P Ni Ni Ni Ni Ni Ni P Ni P Ni Ni Ni Ni P Ni P Ni Ni Ni Ni Ni Ni P Ni P Ni Ni Ni Ni P Ni P Ni Ni Ni Ni Ni Ni P Ni P Ni Ni Ni Ni P Ni P Ni Ni Ni Ni Ni Ni P Ni P Ni Ni Ni Ni P Ni P Ni Ni Ni Ni Ni Ni P Ni P Ni Ni Ni Ni P Ni P Ni Ni Ni Ni Ni Ni P Ni P Ni Ni Ni Ni P Ni P Ni Ni Ni Ni Ni Ni P Ni P Ni Ni Ag F Ag Ag F Ag Ag F Ag Ag F Ag Ag F Ag Ag F Ag Ag F Ag Ag F Ag Ag F Ag Ag F Ag Ag F Ag Ag F Ag Ag F Ag Ag F Ag Ag F Ag Ag F Ag Ag F Ag Ag F Ag Ag F Ag Ag F Ag Ag F Ag Ag F Ag Ag F Ag Ag F Ag Ag F Ag Ag F Ag Ag F Ag Ag F Ag Ag F Ag Ag F Ag", "substrate_atoms": 128, "positions_from_the_learned_potential_A": [[-3.12, -0.89, 6.5], [-2.14, -3.3, 6.55], [-0.97, -1.52, 6.67], [-3.21, -5.59, 6.78], [-5.36, -5.05, 7.1], [-4.22, -3.22, 7.58], [-4.31, -0.67, 8.57], [-2.17, -1.93, 8.63], [-2.17, -4.32, 8.93], [-4.33, -5.55, 9.06], [-4.27, -2.91, 9.96], [-1.16, -1.03, 10.29], [-3.32, -0.63, 10.87], [-5.32, -4.61, 10.82], [-2.18, -2.8, 11.19], [-3.14, -5.21, 11.25], [-0.98, -1.03, 12.56], [-4.33, -3.41, 12.56], [-3.16, -1.61, 12.97], [-5.48, -5.58, 12.91], [-3.33, -5.18, 13.49], [-2.11, -3.32, 13.8], [-2.16, -0.67, 14.72], [-4.35, -1.92, 14.84], [-4.36, -4.29, 15.19], [-2.14, -5.56, 15.22], [-2.07, -2.96, 16.15], [-3.25, -1.15, 16.61], [-1.1, -0.57, 17.07], [-3.16, -4.66, 17.02], [-4.32, -2.9, 17.38], [-5.34, -5.38, 17.41], [-0.96, -7.14, 6.5], [-8.61, -9.55, 6.55], [-7.45, -7.77, 6.67], [-1.06, -11.85, 6.78], [-3.2, -11.31, 7.1], [-2.06, -9.47, 7.58], [-2.15, -6.92, 8.57], [-0.02, -8.18, 8.63], [-0.01, -10.58, 8.93], [-2.17, -11.8, 9.06], [-2.12, -9.17, 9.96], [-7.64, -7.29, 10.29], [-1.16, -6.89, 10.87], [-3.16, -10.87, 10.82], [-0.02, -9.05, 11.19], [-0.98, -11.46, 11.25], [-7.46, -7.28, 12.56], [-2.16, -9.67, 12.56], [-1.0, -7.87, 12.97], [-3.31, -11.83, 12.91], [-1.16, -11.43, 13.5], [-8.58, -9.57, 13.82], [-0.01, -6.92, 14.72], [-2.18, -8.17, 14.85], [-2.17, -10.53, 15.19], [-8.61, -11.83, 15.24], [-8.51, -9.2, 16.21], [-1.09, -7.4, 16.63], [-7.59, -6.84, 17.04], [-0.97, -10.9, 17.04], [-2.16, -9.14, 17.39], [-3.15, -11.58, 17.35], [-7.44, -0.89, 6.5], [-6.45, -3.3, 6.55], [-5.29, -1.52, 6.67], [-7.53, -5.59, 6.78], [-1.04, -5.05, 7.1], [-8.54, -3.22, 7.58], [-8.63, -0.67, 8.57], [-6.49, -1.93, 8.63], [-6.49, -4.32, 8.93], [-0.01, -5.55, 9.06], [-8.59, -2.91, 9.96], [-5.48, -1.03, 10.29], [-7.63, -0.63, 10.87], [-1.0, -4.61, 10.82], [-6.5, -2.8, 11.19], [-7.45, -5.21, 11.25], [-5.3, -1.03, 12.56], [-0.0, -3.42, 12.56], [-7.47, -1.62, 12.96], [-1.16, -5.58, 12.91], [-7.64, -5.18, 13.5], [-6.43, -3.32, 13.81], [-6.49, -0.67, 14.7], [-0.03, -1.92, 14.84], [-0.02, -4.29, 15.2], [-6.46, -5.57, 15.24], [-6.43, -2.96, 16.2], [-7.58, -1.14, 16.62], [-5.42, -0.6, 16.98], [-7.46, -4.65, 17.08], [-0.01, -2.87, 17.44], [-1.0, -5.31, 17.34], [-5.28, -7.14, 6.5], [-4.3, -9.55, 6.55], [-3.13, -7.77, 6.67], [-5.37, -11.85, 6.78], [-7.52, -11.31, 7.1], [-6.38, -9.47, 7.58], [-6.47, -6.92, 8.57], [-4.33, -8.18, 8.63], [-4.33, -10.58, 8.93], [-6.49, -11.8, 9.06], [-6.43, -9.17, 9.96], [-3.32, -7.29, 10.29], [-5.48, -6.89, 10.87], [-7.48, -10.87, 10.82], [-4.34, -9.05, 11.19], [-5.3, -11.46, 11.25], [-3.14, -7.28, 12.56], [-6.48, -9.67, 12.56], [-5.32, -7.87, 12.96], [-7.64, -11.83, 12.91], [-5.49, -11.43, 13.5], [-4.26, -9.57, 13.8], [-4.33, -6.92, 14.71], [-6.5, -8.18, 14.84], [-6.49, -10.55, 15.21], [-4.29, -11.81, 15.22], [-4.23, -9.22, 16.16], [-5.41, -7.4, 16.6], [-3.25, -6.84, 17.03], [-5.29, -10.92, 17.06], [-6.43, -9.14, 17.44], [-7.46, -11.6, 17.39], [-1.21, -2.29, 29.16], [-2.64, -0.37, 29.34], [-1.22, -10.96, 29.11], [-2.65, -1.32, 26.79], [-1.2, -11.93, 26.73], [-2.65, -9.98, 26.7], [-1.21, -0.29, 24.4], [-2.65, -10.86, 24.36], [-1.21, -8.92, 24.31], [-2.66, -11.78, 22.02], [-1.25, -9.85, 21.91], [-1.21, -1.66, 21.89], [-1.21, -10.77, 19.59], [-8.45, -8.83, 19.68], [-2.61, -0.63, 19.52], [-2.65, -8.55, 29.16], [-4.08, -6.62, 29.34], [-2.66, -4.71, 29.11], [-4.09, -7.58, 26.79], [-2.64, -5.68, 26.73], [-4.09, -3.73, 26.7], [-2.65, -6.55, 24.4], [-4.09, -4.61, 24.36], [-2.65, -2.66, 24.31], [-4.07, -5.52, 22.06], [-2.64, -3.56, 21.75], [-2.63, -7.9, 21.89], [-2.61, -4.52, 19.53], [-1.13, -2.6, 19.12], [-4.11, -6.83, 19.56], [-4.09, -2.29, 29.16], [-5.52, -0.37, 29.34], [-4.09, -10.96, 29.11], [-5.53, -1.32, 26.79], [-4.08, -11.93, 26.73], [-5.53, -9.98, 26.7], [-4.09, -0.29, 24.4], [-5.53, -10.86, 24.36], [-4.09, -8.92, 24.31], [-5.52, -11.77, 22.09], [-4.1, -9.78, 21.87], [-4.07, -1.63, 21.91], [-4.11, -10.74, 19.67], [-2.73, -8.8, 19.3], [-5.56, -0.57, 19.6], [-5.53, -8.55, 29.16], [-6.96, -6.62, 29.34], [-5.53, -4.71, 29.11], [-6.96, -7.58, 26.79], [-5.52, -5.68, 26.73], [-6.97, -3.73, 26.7], [-5.53, -6.55, 24.4], [-6.97, -4.61, 24.36], [-5.53, -2.66, 24.31], [-6.97, -5.52, 22.08], [-5.48, -3.55, 22.01], [-5.52, -7.88, 21.92], [-5.52, -4.41, 19.8], [-4.08, -2.52, 19.37], [-6.93, -6.85, 19.59], [-6.97, -2.29, 29.16], [-8.4, -0.37, 29.34], [-6.97, -10.96, 29.11], [-8.4, -1.32, 26.79], [-6.96, -11.93, 26.73], [-8.41, -9.98, 26.7], [-6.97, -0.29, 24.4], [-8.4, -10.86, 24.36], [-6.97, -8.92, 24.31], [-8.44, -11.78, 22.05], [-6.95, -9.81, 22.0], [-6.98, -1.63, 21.94], [-7.01, -10.7, 19.8], [-5.59, -8.81, 19.36], [-8.38, -0.61, 19.52], [-8.4, -8.55, 29.16], [-1.2, -6.62, 29.34], [-8.41, -4.71, 29.11], [-1.21, -7.58, 26.79], [-8.4, -5.68, 26.73], [-1.22, -3.73, 26.7], [-8.4, -6.55, 24.4], [-1.21, -4.61, 24.36], [-8.4, -2.66, 24.31], [-1.22, -5.52, 21.99], [-8.43, -3.58, 21.94], [-8.42, -7.9, 21.92], [-8.36, -4.53, 19.67], [-6.95, -2.55, 19.69], [-1.17, -6.91, 19.47]], "relaxed_positions_A": [[-3.12, -0.89, 6.5], [-2.14, -3.3, 6.55], [-0.97, -1.52, 6.67], [-3.21, -5.59, 6.78], [-5.36, -5.05, 7.1], [-4.22, -3.22, 7.58], [-4.31, -0.67, 8.57], [-2.17, -1.93, 8.63], [-2.17, -4.32, 8.93], [-4.33, -5.55, 9.06], [-4.27, -2.91, 9.96], [-1.16, -1.03, 10.29], [-3.32, -0.63, 10.87], [-5.32, -4.61, 10.82], [-2.18, -2.8, 11.19], [-3.14, -5.21, 11.25], [-0.98, -1.03, 12.57], [-4.33, -3.42, 12.56], [-3.16, -1.61, 12.98], [-5.48, -5.58, 12.93], [-3.32, -5.17, 13.51], [-2.1, -3.31, 13.82], [-2.16, -0.67, 14.73], [-4.35, -1.94, 14.86], [-4.36, -4.3, 15.21], [-2.14, -5.56, 15.24], [-2.09, -2.95, 16.18], [-3.26, -1.14, 16.62], [-1.12, -0.57, 17.06], [-3.18, -4.66, 17.05], [-4.34, -2.88, 17.37], [-5.36, -5.36, 17.42], [-0.96, -7.14, 6.5], [-8.61, -9.55, 6.55], [-7.45, -7.77, 6.67], [-1.06, -11.85, 6.78], [-3.2, -11.31, 7.1], [-2.06, -9.47, 7.58], [-2.15, -6.92, 8.57], [-0.02, -8.18, 8.63], [-0.01, -10.58, 8.93], [-2.17, -11.8, 9.06], [-2.12, -9.17, 9.96], [-7.64, -7.29, 10.29], [-1.16, -6.89, 10.87], [-3.16, -10.87, 10.82], [-0.02, -9.05, 11.19], [-0.98, -11.46, 11.25], [-7.46, -7.28, 12.57], [-2.16, -9.68, 12.56], [-0.99, -7.87, 12.98], [-3.31, -11.84, 12.92], [-1.15, -11.43, 13.51], [-8.58, -9.56, 13.85], [-0.0, -6.92, 14.74], [-2.18, -8.19, 14.86], [-2.18, -10.55, 15.2], [-8.61, -11.83, 15.26], [-8.52, -9.19, 16.25], [-1.1, -7.39, 16.64], [-7.6, -6.84, 17.05], [-0.99, -10.89, 17.05], [-2.18, -9.13, 17.38], [-3.18, -11.58, 17.38], [-7.44, -0.89, 6.5], [-6.45, -3.3, 6.55], [-5.29, -1.52, 6.67], [-7.53, -5.59, 6.78], [-1.04, -5.05, 7.1], [-8.54, -3.22, 7.58], [-8.63, -0.67, 8.57], [-6.49, -1.93, 8.63], [-6.49, -4.32, 8.93], [-0.01, -5.55, 9.06], [-8.59, -2.91, 9.96], [-5.48, -1.03, 10.29], [-7.63, -0.63, 10.87], [-1.0, -4.61, 10.82], [-6.5, -2.8, 11.19], [-7.45, -5.21, 11.25], [-5.29, -1.03, 12.57], [-0.01, -3.42, 12.56], [-7.47, -1.62, 12.98], [-1.16, -5.59, 12.92], [-7.63, -5.17, 13.52], [-6.42, -3.31, 13.84], [-6.49, -0.67, 14.72], [-0.03, -1.94, 14.85], [-0.03, -4.3, 15.22], [-6.46, -5.57, 15.26], [-6.43, -2.95, 16.23], [-7.59, -1.13, 16.64], [-5.44, -0.59, 16.99], [-7.49, -4.65, 17.09], [-0.05, -2.86, 17.41], [-1.03, -5.32, 17.38], [-5.28, -7.14, 6.5], [-4.3, -9.55, 6.55], [-3.13, -7.77, 6.67], [-5.37, -11.85, 6.78], [-7.52, -11.31, 7.1], [-6.38, -9.47, 7.58], [-6.47, -6.92, 8.57], [-4.33, -8.18, 8.63], [-4.33, -10.58, 8.93], [-6.49, -11.8, 9.06], [-6.43, -9.17, 9.96], [-3.32, -7.29, 10.29], [-5.48, -6.89, 10.87], [-7.48, -10.87, 10.82], [-4.34, -9.05, 11.19], [-5.3, -11.46, 11.25], [-3.13, -7.29, 12.57], [-6.49, -9.68, 12.57], [-5.32, -7.87, 12.97], [-7.64, -11.84, 12.92], [-5.48, -11.42, 13.51], [-4.26, -9.57, 13.81], [-4.32, -6.92, 14.72], [-6.5, -8.2, 14.85], [-6.5, -10.56, 15.22], [-4.29, -11.81, 15.24], [-4.24, -9.21, 16.17], [-5.42, -7.39, 16.61], [-3.28, -6.84, 17.02], [-5.31, -10.92, 17.07], [-6.43, -9.13, 17.44], [-7.49, -11.59, 17.4], [-1.21, -2.29, 29.18], [-2.64, -0.37, 29.37], [-1.21, -10.96, 29.13], [-2.64, -1.32, 26.82], [-1.2, -11.93, 26.76], [-2.65, -9.98, 26.73], [-1.21, -0.3, 24.43], [-2.65, -10.86, 24.39], [-1.21, -8.92, 24.34], [-2.65, -11.76, 22.03], [-1.25, -9.83, 21.99], [-1.2, -1.63, 21.92], [-1.2, -10.76, 19.63], [-8.45, -8.82, 19.74], [-2.61, -0.62, 19.53], [-2.65, -8.55, 29.18], [-4.08, -6.62, 29.37], [-2.65, -4.71, 29.13], [-4.08, -7.58, 26.82], [-2.64, -5.68, 26.76], [-4.09, -3.73, 26.73], [-2.65, -6.55, 24.43], [-4.08, -4.61, 24.39], [-2.65, -2.67, 24.34], [-4.06, -5.51, 22.07], [-2.65, -3.53, 21.87], [-2.63, -7.88, 21.92], [-2.58, -4.51, 19.6], [-1.13, -2.58, 19.29], [-4.11, -6.82, 19.56], [-4.08, -2.29, 29.18], [-5.52, -0.37, 29.37], [-4.09, -10.96, 29.13], [-5.52, -1.32, 26.82], [-4.08, -11.93, 26.76], [-5.53, -9.98, 26.73], [-4.08, -0.3, 24.43], [-5.52, -10.86, 24.39], [-4.08, -8.92, 24.34], [-5.52, -11.75, 22.1], [-4.1, -9.77, 21.94], [-4.07, -1.61, 21.94], [-4.09, -10.73, 19.7], [-2.71, -8.79, 19.36], [-5.54, -0.57, 19.62], [-5.52, -8.55, 29.18], [-6.96, -6.62, 29.37], [-5.53, -4.71, 29.13], [-6.96, -7.58, 26.82], [-5.52, -5.68, 26.76], [-6.97, -3.73, 26.73], [-5.52, -6.55, 24.43], [-6.96, -4.61, 24.39], [-5.52, -2.67, 24.34], [-6.96, -5.5, 22.09], [-5.49, -3.54, 22.05], [-5.52, -7.85, 21.94], [-5.5, -4.41, 19.82], [-4.07, -2.53, 19.38], [-6.93, -6.84, 19.61], [-6.96, -2.29, 29.18], [-8.4, -0.37, 29.37], [-6.97, -10.96, 29.13], [-8.4, -1.32, 26.82], [-6.96, -11.93, 26.76], [-8.41, -9.98, 26.73], [-6.96, -0.3, 24.43], [-8.4, -10.86, 24.39], [-6.96, -8.92, 24.34], [-8.42, -11.77, 22.06], [-6.93, -9.8, 22.04], [-6.97, -1.61, 21.98], [-7.01, -10.71, 19.81], [-5.61, -8.83, 19.36], [-8.37, -0.61, 19.53], [-8.4, -8.55, 29.18], [-1.2, -6.62, 29.37], [-8.41, -4.71, 29.13], [-1.21, -7.58, 26.82], [-8.4, -5.68, 26.76], [-1.21, -3.73, 26.73], [-8.4, -6.55, 24.43], [-1.21, -4.61, 24.39], [-8.4, -2.67, 24.34], [-1.21, -5.51, 22.01], [-8.42, -3.57, 22.0], [-8.4, -7.88, 21.98], [-8.36, -4.51, 19.68], [-6.92, -2.56, 19.73], [-1.16, -6.9, 19.52]], "largest_force_eV_per_A": 0.018}, "run_times": ["structure search with the learned potential PET-MAD and D3 (218 atoms): 342 s on 16 vCPUs (AMD EPYC).", "r²SCAN+rVV10 relaxation of a slab in our DFT code, 3 runs (90 to 218 atoms): 144 to 826 s each on 16 vCPUs (Intel Xeon).", "r²SCAN+rVV10 single point of a slab in our DFT code (218 atoms): 384 s on 60 vCPUs (AMD EPYC).", "r²SCAN+rVV10 single point of a slab in our DFT code, 2 runs (90 to 128 atoms): 284 to 331 s each on 16 vCPUs (Intel Xeon)."]}